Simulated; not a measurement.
{"formula": "LuGeO3Cl", "space_group": "C2/m", "property": "spin–orbit splittings at the band edges", "method": {"name": "r²SCAN with spin–orbit coupling", "program": "dft", "known_error": "In our tests on 11 semiconductors with no atom heavier than tellurium, r²SCAN's split-off energies were typically 5% under the measured ones (in Carrier and Wei, arXiv:cond-mat/0403409), while its gaps are usually too narrow, and its spin splittings have had only one test against measurement (Sakano et al., arXiv:1205.3005)."}, "notes": ["The bands, and so the gap, were made self-consistent with spin–orbit coupling, with no atom moved.", "The crystal has an inversion, which with time reversal keeps every level twofold, so no band's spins are split.", "r²SCAN puts lutetium's filled 4f level too high, so it may form the valence top here or mix into it, where a real crystal's doesn't.", "Coordinates of k are in the reciprocal axes of the conventional cell.", "The remaining notes are on the crystal's structure and ground state.", "The gap in r²SCAN is typically 20 to 30% too narrow, by our tests."], "values": {"r²SCAN_gap_without_the_coupling_eV": 4.76, "r²SCAN_gap_with_the_coupling_eV": 4.72, "valence_top_at": "near k = (0.25, 0, −0.33)", "conduction_bottom_at": "Γ", "valence_spin_splitting_meV": 0, "valence_spin_splitting_coefficient_α_eV_Å": 0, "conduction_spin_splitting_meV": 0, "conduction_spin_splitting_coefficient_α_eV_Å": 0}, "structure": {"cell": {"a": 9.488, "b": 3.817, "c": 9.595, "beta": 106.21}, "sites": [["Lu", "4i", 0.2202, 0, 0.2052], ["Ge", "4i", 0.3776, 0, 0.5594], ["O", "4i", 0.1696, 0, 0.4435], ["O", "4i", 0.3469, 0, 0.7385], ["O", "4i", 0.4202, 0, 0.3789], ["Cl", "4i", 0.1136, 0, 0.9045]], "relaxed_in": "r²SCAN", "starting_structure": "a calculated one, made by putting other elements into a structure from the Materials Project or the Crystallography Open Database and relaxing it with the learned potential PET-OMat"}, "ground_state": {"method": "r²SCAN", "program": "dft", "energy_above_hull_meV_per_atom": 32, "magnetic_order": "none"}, "notes_on_the_results": {"notes": ["Without the coupling, neither edge is a threefold level that lies clear of the other bands, so no split-off energy is given."]}, "run_times": {"this_property": ["r²SCAN+SOC single point with band energies (12 atoms, 48 k-points, with a search for the band edges over many further k-points): 14 s on 16 vCPUs (Intel Xeon)."]}}